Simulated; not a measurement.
{"formula": "EuCo3O6", "space_group": "C2/m", "property": "electric field gradients and quadrupole couplings", "method": {"name": "r²SCAN+U (U = 2.3 eV on Co)", "program": "dft", "known_error": "In our tests on 74 crystals, none a known magnet or with a U, 83 quadrupole couplings lay typically 10% from the measured ones, but small ones can be far off, and in four salts with nearly degenerate d orbitals Fe's Mössbauer splittings were mostly 1.6 to 3 times too large."}, "notes": ["The gradients are for atoms at rest. Vzz is the tensor's principal value of largest size. A coupling is the size of eQVzz/h, for the isotope's tabulated quadrupole moment Q (Stone, IAEA, INDC(NDS)-0833, 2021). A site's number counts its element's sites in the structure's order.", "Spin–orbit coupling is left out, which can move the gradients at and beside Eu. In our tests it moved some heavy elements' by next to nothing, and Bi's in Bi₂Se₃ by over half.", "The gradients are those of the magnetic state, whose order, uneven filling of the orbitals or slight distortion can give a site a gradient or an asymmetry that the structure's symmetry forbids. Where it makes a site's atoms differ, the largest is given. An NQR line leaves out the hyperfine field of that order, which would split it.", "The remaining notes are on the crystal's structure and ground state.", "r²SCAN can make the volume of a compound of divalent Eu 5% too small. It also binds trivalent Eu too weakly, by about 0.6 eV for each Eu atom beyond its usual error, in our test against measurement.", "r²SCAN+U can choose the wrong magnetic order, or give one to a crystal that really has none."], "caution": "Some of these results are doubtful; see the notes after them.", "values": {"sites": {"Eu": {"Vzz_1e21_V_per_m2": null}, "Co1": {"Vzz_1e21_V_per_m2": -1.3, "asymmetry": 0.32, "Vzz_axis": "along b", "isotope": "59Co", "quadrupole_coupling_size_MHz": 13.2, "highest_NQR_line_MHz": 2.79}, "Co2": {"Vzz_1e21_V_per_m2": -0.99, "asymmetry": 0.03, "Vzz_axis": "towards a neighbouring O", "isotope": "59Co", "quadrupole_coupling_size_MHz": 10.1, "highest_NQR_line_MHz": 2.16}, "O1": {"Vzz_1e21_V_per_m2": -2.91, "asymmetry": 0.07, "isotope": "17O", "quadrupole_coupling_size_MHz": 1.8, "highest_NQR_line_MHz": 0.54}, "O2": {"Vzz_1e21_V_per_m2": -2.03, "asymmetry": 0.4, "isotope": "17O", "quadrupole_coupling_size_MHz": 1.26, "highest_NQR_line_MHz": 0.366}}}, "structure": {"cell": {"a": 4.886, "b": 8.444, "c": 5.65, "beta": 107.26}, "sites": [["Eu", "2a", 0, 0, 0], ["Co", "2d", 0, 0.5, 0.5], ["Co", "4h", 0, 0.1675, 0.5], ["O", "4i", 0.229, 0, 0.6849], ["O", "8j", 0.2324, 0.3345, 0.6864]], "relaxed_in": "r²SCAN+U (U = 2.3 eV on Co)", "starting_structure": "a guess, made by putting other elements into another crystal's structure, and relaxing or resizing it with learned potentials"}, "ground_state": {"method": "r²SCAN+U", "program": "dft", "energy_above_hull_meV_per_atom": 23, "magnetic_order": "ferromagnetic", "kind_of_order_is_decided_in_this_method": false}, "notes_on_the_results": {"notes": ["In 10²¹ V/m², Vzz comes out as −25.8 (asymmetry 0.04) at Eu. That isn't given as a value, since the f shell isn't half full, and this calculation can't be relied on for which of its orbitals are filled.", "By Löwdin's projections, Co1's d orbitals hold 7.28 electrons, and dxy + dx²−y² − (dxz + dyz)/2 − dz² is +0.01, with z along the axis of Vzz; Co2's d orbitals hold 7.29 electrons, and dxy + dx²−y² − (dxz + dyz)/2 − dz² is 0.00, with z along the axis of Vzz. These counts move charge from anions to cations, so they compare only between sites with like neighbours, and to about 0.03 electron. A positive imbalance makes Vzz more positive, but uneven p orbitals, which aren't counted, often outweigh it.", "At O1 and O2, a coarser mesh of k-points may change the gradient by up to a quarter, or by 0.04 × 10²¹ V/m² where it is small.", "The remaining notes are on the crystal's structure and ground state.", "Its Eu has a moment of about 6 μB, which marks it as trivalent, or nearly so. The real trivalent ion has no moment in its ground state, since its orbital moment, which is left out here, cancels its spin. r²SCAN+U also puts its one empty majority-spin 4f level at or just above the Fermi level, which closes any real gap or makes it far too narrow.", "The magnetic order is undecided, since the states that were compared may fill their orbitals differently.", "r²SCAN puts europium's filled 4f states too high, which often closes a gap, and then makes its magnetic order unreliable. In that functional the crystal's electrons nearly fill whole bands, so the real one may well be a semiconductor."]}, "run_times": {"this_property": ["r²SCAN+U single point with electric field gradients, 2 runs (10 atoms, spin-polarised): 3.1 min (1,690 k-points) and 6.3 min (3,757 k-points) on 16 vCPUs (Intel Xeon).", "r²SCAN+U single point (10 atoms, 800 k-points, spin-polarised): 2.5 min on 16 vCPUs (Intel Xeon).", "Together these used 3.2 vCPU-hours."]}}